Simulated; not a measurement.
{"formula": "Cs3Y2NpS6", "space_group": "C2/m", "property": "electric field gradients and quadrupole couplings", "method": {"name": "r²SCAN+rVV10", "program": "dft", "known_error": "In our tests on 74 crystals, none a known magnet or with a U, 83 quadrupole couplings lay typically 10% from the measured ones, but small ones can be far off, and in four salts with nearly degenerate d orbitals Fe's Mössbauer splittings were mostly 1.6 to 3 times too large."}, "notes": ["The gradients are for atoms at rest. Vzz is the tensor's principal value of largest size. A coupling is the size of eQVzz/h, for the isotope's tabulated quadrupole moment Q (Stone, IAEA, INDC(NDS)-0833, 2021). A site's number counts its element's sites in the structure's order.", "Spin–orbit coupling is left out, which can move the gradients at and beside Np. In our tests it moved some heavy elements' by next to nothing, and Bi's in Bi₂Se₃ by over half.", "The gradients are those of the magnetic state, whose order, uneven filling of the orbitals or slight distortion can give a site a gradient or an asymmetry that the structure's symmetry forbids. Where it makes a site's atoms differ, the largest is given. An NQR line leaves out the hyperfine field of that order, which would split it.", "The remaining notes are on the crystal's structure and ground state.", "A partly filled 5f shell has several states in r²SCAN, and a calculation can end in one that is up to 0.1 eV per atom above the lowest, with another gap and another ranking of the magnetic orders.", "The ground state's moments on neptunium are the spins alone, without the orbital moments that spin–orbit coupling brings. The real moments on neptunium, and their order, may be quite different, or they may vanish.", "r²SCAN puts the filled 5f levels of neptunium too high and the empty ones too low, so the real gap may be much wider than r²SCAN's.", "With spin–orbit coupling a gap in r²SCAN+rVV10 is usually too narrow, so it needn't be nearer the real one than the gap without.", "r²SCAN+rVV10 can choose the wrong magnetic order, or give one to a crystal that really has none."], "values": {"sites": {"Cs1": {"Vzz_1e21_V_per_m2": -17.2, "asymmetry": 0.02, "isotope": "133Cs", "quadrupole_coupling_size_MHz": 1.43, "highest_NQR_line_MHz": 0.305}, "Cs2": {"Vzz_1e21_V_per_m2": -17.1, "asymmetry": 0.01, "isotope": "133Cs", "quadrupole_coupling_size_MHz": 1.42, "highest_NQR_line_MHz": 0.305}, "Y": {"Vzz_1e21_V_per_m2": 2.38, "asymmetry": 0.01}, "Np": {"Vzz_1e21_V_per_m2": null}, "S1": {"Vzz_1e21_V_per_m2": -0.56, "asymmetry": 0.38, "Vzz_axis": "towards a neighbouring Np", "isotope": "33S", "quadrupole_coupling_size_MHz": 0.943, "highest_NQR_line_MHz": 0.482}, "S2": {"Vzz_1e21_V_per_m2": -0.58, "asymmetry": 0.31, "Vzz_axis": "towards a neighbouring Np", "isotope": "33S", "quadrupole_coupling_size_MHz": 0.975, "highest_NQR_line_MHz": 0.495}}}, "structure": {"cell": {"a": 7.111, "b": 12.317, "c": 8.359, "beta": 106.47}, "sites": [["Cs", "2a", 0, 0, 0], ["Cs", "4g", 0, 0.3338, 0], ["Y", "4h", 0, 0.1667, 0.5], ["Np", "2d", 0, 0.5, 0.5], ["S", "4i", 0.2214, 0, 0.6835], ["S", "8j", 0.2312, 0.3301, 0.6838]], "relaxed_in": "r²SCAN+rVV10", "starting_structure": "a calculated one from the Alexandria database"}, "ground_state": {"method": "r²SCAN+rVV10", "program": "dft", "energy_above_hull_meV_per_atom": 4, "magnetic_order": "antiferromagnetic"}, "notes_on_the_results": {"notes": ["In 10²¹ V/m², Vzz comes out as +19.9 (asymmetry 0.01) at Np. That isn't given as a value, since the f shell may be partly filled, and this calculation can't be relied on for which of its orbitals are filled.", "By Löwdin's projections, S1's p orbital along the axis of Vzz holds 1.58 electrons, and the two across it 1.59 each on average; S2's p orbital along the axis of Vzz holds 1.58 electrons, and the two across it 1.59 each on average. These counts move charge from anions to cations, so they compare only between sites with like neighbours, and to about 0.03 electron. In our tests an imbalance of under 0.2 electron followed the gradient poorly."]}, "run_times": {"this_property": ["r²SCAN+rVV10 single point with electric field gradients (24 atoms, 72 k-points, spin-polarised): 32 min on 16 vCPUs (Intel Xeon).", "r²SCAN+rVV10 single point (24 atoms, 72 k-points, spin-polarised): 32 min on 16 vCPUs (Intel Xeon).", "Together these used 17 vCPU-hours."]}}